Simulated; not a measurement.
{"formula": "Sr2ZnRhO5", "space_group": "Cmc2_1", "property": "refractive index and optical absorption", "method": {"name": "r²SCAN by independent particles, moved to HSE06's gap, without excitons, local fields, phonons or spin–orbit coupling", "program": "dft", "known_error": "We have no test on magnets, and in our tests on 54 other crystals with direct gaps over 1.2 eV, it missed the refractive index measured below the gap by 3% on average."}, "notes": ["The onsets share the error of HSE06's gap. In our one test on a magnet of a 4d or 5d metal HSE06's gap was about 2 eV wider than the measured one, and in 44 magnetic insulators of 3d metals it missed by 0.7 eV on average.", "Coordinates of k are in the reciprocal axes of the conventional cell.", "The remaining notes are on the crystal's structure and ground state.", "r²SCAN can choose the wrong magnetic order, or give one to a crystal that really has none."], "caution": "Some of these results are doubtful; see the notes after them.", "structure": {"cell": {"a": 3.284, "b": 14.169, "c": 10.078}, "sites": [["Sr", "4a", 0, 0.1096, 0], ["Sr", "4a", 0, 0.1296, 0.3883], ["Zn", "4a", 0, 0.4575, 0.2273], ["Rh", "4a", 0, 0.2156, 0.6728], ["O", "4a", 0, 0.0712, 0.6399], ["O", "4a", 0, 0.2804, 0.0493], ["O", "4a", 0, 0.2997, 0.2965], ["O", "4a", 0, 0.3548, 0.6886], ["O", "4a", 0, 0.499, 0.4036]], "relaxed_in": "r²SCAN", "starting_structure": "a calculated one from the Alexandria database"}, "values": {"refractive_index_at_long_wavelengths": 2.52, "electronic_permittivity": 6.48, "refractive_index_at_589_nm": 1.71, "refractive_index_at_589_nm_by_polarisation": {"along a": 0.36, "along b": 2.61, "along c": 2.15}, "birefringence_at_long_wavelengths": 0.795, "birefringence_at_589_nm": 2.246, "abbe_number": null, "onset_of_direct_absorption_at_1_per_μm_eV": 1.56, "onset_above_band_gap_eV": 0.1, "onset_of_direct_absorption_at_10_per_μm_eV": 1.57, "direct_absorption_at_589_nm_per_μm": 5.5, "efficiency_of_an_ideal_solar_cell_0.5_μm_thick_by_direct_absorption_percent": 28.3}, "ground_state": {"method": "r²SCAN", "program": "dft", "energy_above_hull_meV_per_atom": 57, "magnetic_order": "ferromagnetic", "kind_of_order_is_decided_in_this_method": false}, "notes_on_the_results": {"notes": ["Every transition is moved up by 1.29 eV, which makes the least direct gap 1.56 eV, as in HSE06. The band gap in HSE06 is 1.46 eV, and without phonons nothing is absorbed between the two.", "The transition across r²SCAN's least direct gap, at a point near k = (0.24, 0.88, 0.45), is weak: its Kane energy 2|p|²/m is 0.06 eV, as a mean over polarisations (0.15 along a, 0.00 along b and 0.03 along c). No transition at that point up to 3.0 eV higher has a mean Kane energy of 1 eV. But absorption is strong just above that gap, so the transition across the least direct gap doesn't describe the edge.", "The polarisations' onsets lie close together: their spread, from where one reaches 1 per μm to where all do, is 0.01 eV.", "Up to 9 eV, the mean ε₂, smoothed, has peaks of 9.7 at 1.7 eV, 2.9 at 2.7 eV, 6.2 at 5.7 eV and 3.7 at 7.5 eV.", "Light of 589 nm lies above the direct gap, so the index there is the real part of a complex one, which we haven't tested and which can change fast with the wavelength. The mean index rises by 0.8027 from 656 to 486 nm, for an Abbe number of 0.9, which doesn't count, since the crystal absorbs at or near those wavelengths.", "The mean indices, the absorption, its onsets and the efficiency are from n and k averaged over the three principal polarisations, whose permittivities are the eigenvalues of the complex tensor. The electronic permittivity is the mean of those eigenvalues in the static limit, and so needn't be the mean index squared. At 589 nm the three polarisations have indices of 0.37, 2.16 and 2.61, and coefficients 4πk/λ of 13, 2.8 and 0.87 per μm. Where the polarisations differ much, a real film or powder can be far from their mean, depending on its grains' size and orientation. Strong transitions at lower photon energies push at least one polarisation's ε₁ near or below zero there. Local fields and those transitions' lifetimes would move and weaken that resonance, so the values at this wavelength are only rough.", "Sunlight (AM1.5G) offers 30.4 mA/cm² above the band gap of 1.46 eV, of which a film 500 nm thick on a mirror, with no reflection at its front, absorbs 26.4 by direct transitions. With only the radiative loss of a perfect absorber with that gap, a film's efficiency would be 28.3%. That is as uncertain as the absorption near the edge.", "The shift exceeds the gap that it corrects, so the strength of the absorption near the edge is uncertain. Where that absorption is strong, the index is uncertain too, even at long wavelengths. In a magnet one shift for all transitions is crude, and those within an ion's own shell, which colour many such crystals, are missing. Its magnetic order, with its orbitals, has less symmetry than the given structure, and so adds to any difference between polarisations. Domains, or warmth, would average that part out.", "The order of its orbitals, or a slight distortion, splits polarisations that the given structure makes alike, so the spread of the onsets is unsure, and the birefringence may owe something to that order.", "HSE06 can hold up moments and open a false gap in a compound of a 4d or 5d metal that is really a metal, as many ruthenates and molybdates are.", "The remaining notes are on the crystal's structure and ground state.", "The magnetic order is undecided, since the lowest states are too close to rank with confidence.", "The gap depends on the order: in r²SCAN and on the same k-points, another state, with opposed spins and no net moment, has a gap that is 0.06 eV wider.", "A distortion to a lower symmetry strains the crystal by up to 0.5% and shifts atoms by up to 0.03 Å, which is averaged out in the structure that is given.", "Without a U, the gap in r²SCAN of a compound with moments on an open d shell can be several times too narrow.", "The ground state leaves out spin–orbit coupling, which is strong on Rh, and can change or remove the moments, and with them the order and any gap."]}, "run_times": {"this_property": ["HSE06 single point with band energies (18 atoms, 45 k-points, bands at 9 k-points, spin-polarised): 1.8 min on 16 vCPUs (AMD EPYC).", "r²SCAN single point with independent-particle optics, 2 runs (18 atoms, 180 k-points, spin-polarised): 81 s (1 k-point for the optics, 51 empty bands) and 13 min (82 empty bands) on 16 vCPUs (AMD EPYC).", "Together these used 4.2 vCPU-hours."]}}